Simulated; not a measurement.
{"formula": "Fe2SiS4", "space_group": "Pnma", "property": "magnetic ordering temperature, exchange couplings and magnons", "method": {"name": "r²SCAN linear response, with a classical Monte Carlo", "program": "The DFT code and UppASD 6.0.2"}, "notes": ["The spins are turned slightly, with all the electrons free to relax, and the energy is mapped on E = −Σ J e·e over pairs of unit vectors, so a positive J favours parallel spins.", "The Curie–Weiss temperature is much rougher than an ordering temperature, and can have the wrong sign where couplings compete.", "A coupling's neighbours are the number of such pairs that an atom of its first site has, on average.", "With the same couplings, quantum spins S would have mean-field and Curie–Weiss temperatures (S + 1)/S times as large as these classical ones.", "An element's sites are numbered as they come in the structure.", "The remaining notes are on the crystal's structure and ground state.", "r²SCAN's large moments can open a gap in a chalcogenide or pnictide of Fe, Co or Ni that is really a metal, as FeSe is, though a real gap may also be over twice as wide.", "r²SCAN can choose the wrong magnetic order, or give one to a crystal that really has none."], "caution": "Some of these results are doubtful; see the notes after them.", "values": {"neel_temperature_K": 121, "mean_field_temperature_K": 219, "curie_weiss_temperature_K": -364, "model_keeps_the_order": true, "magnon_bandwidth_meV": 45, "fastest_magnon_speed_km_per_s": 6.9, "mean_spins_with_what_they_induce_μB": {"Fe1": 3.88, "Fe2": 3.83}, "chief_couplings": [{"pair": "Fe1–Fe1", "distance_Å": 3.57, "neighbours": 2, "spins": "parallel", "J_meV": -3.5}, {"pair": "Fe1–Fe2", "distance_Å": 3.79, "neighbours": 2, "spins": "parallel", "J_meV": -2.5}, {"pair": "Fe1–Fe2", "distance_Å": 4.37, "neighbours": 2, "spins": "opposed", "J_meV": -14.1}, {"pair": "Fe1–Fe2", "distance_Å": 4.46, "neighbours": 2, "spins": "opposed", "J_meV": -12.4}, {"pair": "Fe2–Fe2", "distance_Å": 4.63, "neighbours": 4, "spins": "opposed", "J_meV": -9.6}, {"pair": "Fe2–Fe2", "distance_Å": 6.66, "neighbours": 2, "spins": "parallel", "J_meV": -2.8}]}, "measured": ["Measured: Néel temperature 126 K (olivine)."], "structure": {"cell": {"a": 12.31, "b": 7.134, "c": 5.802}, "sites": [["Fe", "4a", 0, 0, 0], ["Fe", "4c", 0.2283, 0.25, 0.4886], ["Si", "4c", 0.4122, 0.25, 0.9092], ["S", "4c", 0.0717, 0.25, 0.7396], ["S", "4c", 0.4083, 0.25, 0.2741], ["S", "8d", 0.1661, 0.5144, 0.2518]], "relaxed_in": "r²SCAN", "starting_structure": "a measured one from the Crystallography Open Database"}, "ground_state": {"method": "r²SCAN", "program": "dft", "energy_above_hull_meV_per_atom": 37, "magnetic_order": "antiferromagnetic"}, "notes_on_the_results": {"notes": ["In this calculation it is an insulator, with a gap of 0.52 eV. That is judged on a k-mesh, between whose points so narrow a gap may close. The moment on S2 (0.18 μB) counts as induced, and not as a spin. Induced moments are by Hirshfeld's partitioning.", "All of one atom's couplings add up to: Fe1 +30.3, Fe2 +72.8 meV. In such a sum each counts as positive where it favours this order. The model fades them out between 7 and 14 Å, and each sum is of the faded ones, though the chief couplings are given whole. In the model, parallel spins lie 73 meV per spin above this order, with the structure held.", "This order isn't quite stable in the model, but cooling it in UppASD finds nothing that is lower by a thousandth of its energy.", "In one direction its order has next to no stiffness, since its layers or chains are hardly coupled or since couplings cancel, and a lone layer or chain of such spins never quite orders. So the Monte Carlo's figure is only an estimate: the temperature at which the order spreads across the finite sample that was simulated, or across one of its layers. Whether and where the real crystal orders would depend on its anisotropy and on quantum fluctuations, which are left out. Couplings that oppose this order cancel 32% of those that favour it. The Monte Carlo's figure is sensitive to errors in that share.", "The magnons are from linear spin-wave theory without anisotropy. The long waves' speed in the slowest direction couldn't be settled.", "The response is on a k-mesh of 64 points, with a smearing of 0.05 eV.", "For Cr, Mn, Fe and Ni, r²SCAN's couplings are usually too strong (judging by Alaei et al., arXiv:2504.15764). Classical spins order too low, which partly hides that in the temperature.", "The remaining notes are on the crystal's structure and ground state.", "Learned potentials relaxed some other structures of this formula and put them higher, and DFT didn't calculate them, so one may still be lower."]}, "run_times": {"this_property": ["r²SCAN single point (28 atoms, 36 k-points, spin-polarised, light settings): 18 s on 16 vCPUs (AMD EPYC).", "r²SCAN single point with exchange couplings (28 atoms, 64 k-points, spin-polarised): 8.5 min on 16 vCPUs (Intel Xeon).", "UppASD, classical Heisenberg Monte Carlo temperature scan with the model's ground state and spin waves (8 spins and 752 couplings per cell, supercells of some thousands of spins): 4.3 min on 2 vCPUs (AMD EPYC).", "Together these used 2.5 vCPU-hours."]}}